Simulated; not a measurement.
{"formula": "BaNi(PO4)2", "space_group": "P-3", "property": "effective masses", "method": {"name": "r²SCAN+U without spin–orbit coupling or phonons, as the bare bands' conductivity masses, averaged over each edge's carriers at 300 K", "program": "The DFT code and BoltzTraP2 26.3.1"}, "notes": ["A carrier's mass is the harmonic mean over directions.", "The distance to the next band is the least at one k-point, among the states within 0.1 eV of the edge.", "Coordinates of k are in the reciprocal axes of the conventional cell.", "The remaining notes are on the crystal's structure and ground state.", "In a compound of low-spin Fe, Co or Ni without moments, the gap in r²SCAN+U can be too wide as well as too narrow."], "caution": "Some of these results are doubtful; see the notes after them.", "structure": {"cell": {"a": 4.729, "c": 7.613}, "sites": [["Ba", "1a", 0, 0, 0], ["Ni", "1b", 0, 0, 0.5], ["P", "2d", "1/3", "2/3", 0.2959], ["O", "2d", "1/3", "2/3", 0.0956], ["O", "6g", 0.0427, 0.3326, 0.3522]], "relaxed_in": "r²SCAN+U (U = 2.4 eV on Ni)", "starting_structure": "a calculated one from the Alexandria database"}, "values": {"electron_mass_mₑ": 15, "electron_masses_by_direction_mₑ": {"in the ab plane": 13, "along c": 20}, "electron_density_of_states_mass_mₑ": 26, "effective_density_of_conduction_states_at_300_K_per_cm3": 3.3e+21, "conduction_bottom_at": "near k = (0.3, −0.06, 0.18)", "distance_to_the_next_conduction_band_eV": 0.0, "hole_mass_mₑ": 4.6, "hole_masses_by_direction_mₑ": {"in the ab plane": 4.1, "along c": 5.9}, "hole_density_of_states_mass_mₑ": 17, "effective_density_of_valence_states_at_300_K_per_cm3": 1.7e+21, "valence_top_at": "near k = (0.48, −0.26, 0.02)", "distance_to_the_next_valence_band_eV": 0.0}, "ground_state": {"method": "r²SCAN+U", "program": "dft", "energy_above_hull_meV_per_atom": 119, "magnetic_order": "none", "kind_of_order_is_decided_in_this_method": false}, "notes_on_the_results": {"notes": ["The remaining notes are on the crystal's structure and ground state.", "A rougher run with a net moment of 2 μB held in the primitive cell lay 105 meV per atom lower, so a state with moments probably lies lower."], "on_the_method": {"known_error": "We have no test on bands as narrow as its electrons' and holes', whose masses depend strongly on the functional and the U, and whose real carriers often hop as small polarons."}}, "run_times": {"this_property": ["r²SCAN+U single point with band energies, 5 runs (12 atoms, 288 k-points): from 8 s (bands at 68 k-points) to 19 s (bands at 320 k-points) on 16 vCPUs (AMD EPYC), summing to 75 s.", "r²SCAN+U single point with band energies (12 atoms, 288 k-points, bands at 2 k-points): 15 s on 4 vCPUs (AMD EPYC).", "BoltzTraP2, band interpolation and Boltzmann transport (12 atoms, 8 bands, 568 irreducible k-points): 8 s on 4 vCPUs (AMD EPYC).", "Together these used 22 vCPU-minutes."]}}